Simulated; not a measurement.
{"formula": "RbIO2F2", "space_group": "Pca2_1", "property": "relaxed structure and formation energy", "method": {"name": "r²SCAN", "program": "our DFT code", "known_error": "On oxides and halides in our tests, it missed measured formation enthalpies by 0.07 eV per atom and volumes by 1% on average. Its competing phases and elements may have used one too. Put on one zero, their energies agreed within 0.13 meV per atom in nine of ten, but about one magnetic run in fifty ended in another state."}, "notes": ["A learned potential took the relaxation's first steps, and DFT finished it. No distortion of lower symmetry was looked for, except any that an order of spins or orbitals brings, so the crystal may be unstable against one.", "The values with spin–orbit coupling rest on a further run, with no atom moved. All the others leave it out. In our tests on six compounds, our DFT code and VASP differed by 0.01 eV per atom on average in the coupling's effect on the formation energy.", "The hull is built from a list of measured and predicted phases of these elements, in the same method. Most of those were relaxed by a learned potential and then loosely by DFT, which in a few left the potential's cell as it was.", "A label such as O1 counts that element's sites, in the structure's order.", "The formation energy is relative to bcc Rb, solid I₂, O₂ molecules and F₂ molecules.", "Our list of phases has no other structure of this formula, so none was compared.", "The gap of a halide in r²SCAN is typically 25 to 35% too narrow, by our tests.", "With spin–orbit coupling a gap in r²SCAN is usually too narrow, so it needn't be nearer the real one than the gap without."], "values": {"formation_energy_eV_per_atom": -1.549, "energy_above_hull_meV_per_atom": 0, "cohesive_energy_eV_per_atom": 3.12, "band_gap_eV": 4.75, "gap_is_direct": false, "least_direct_gap_eV": 4.77, "density_g_per_cm3": 4.12, "volume_Å3_per_atom": 18.95, "magnetic_order": "none", "formation_energy_with_spin_orbit_eV_per_atom": -1.538, "band_gap_with_spin_orbit_eV": 4.52, "least_direct_gap_with_spin_orbit_eV": 4.55, "dimensions_of_bonding": 3, "is_polar": true, "nearest_neighbours_Å": {"I–O": 1.78, "I–F": 2.01, "Rb–F": 2.82}, "neighbours": {"Rb": "5 F at 2.82 to 3.07 Å and 4 O (3 at 2.91 to 2.99 and 1 at 3.45 Å) [1 more O at 4.01 Å]", "I": "2 O at 1.78 and 1.79 Å (101° apart) and 2 F at 2.01 and 2.05 Å", "O1": "1 I at 1.78 Å and 2 Rb at 2.91 and 3.45 Å", "O2": "1 I at 1.79 Å and 2 Rb at 2.98 and 2.99 Å", "F1": "1 I at 2.05 Å and 3 Rb (1 at 2.82, 1 at 3.03 and 1 at 3.05 Å)", "F2": "1 I at 2.01 Å and 2 Rb at 2.90 and 3.07 Å"}, "lowest_mixture_of_other_formulas": [{"formula": "RbIOF4", "space_group": "Pnma", "share_of_atoms": 0.583, "formation_energy_eV_per_atom": -1.885, "structure_is_by_analogy": true}, {"formula": "RbIO3", "space_group": "R3m", "share_of_atoms": 0.417, "formation_energy_eV_per_atom": -1.006, "structure_is_from": "the Materials Project"}], "energy_above_that_mixture_meV_per_atom": -30}, "measured": ["Measured: formation enthalpy -875.3 kJ/mol (298 K, solution calorimetry).", "Measured: formation enthalpy -875.3 kJ/mol, or -1.512 eV/atom (298 K, solution calorimetry)."], "structure": {"cell": {"a": 8.529, "b": 6.189, "c": 8.615}, "sites": [["Rb", "4a", 0.2096, 0.0343, 0], ["I", "4a", 0.0046, 0.4452, 0.2792], ["O", "4a", 0.034, 0.6335, 0.9747], ["O", "4a", 0.2028, 0.3569, 0.2571], ["F", "4a", 0.0692, 0.852, 0.7052], ["F", "4a", 0.0725, 0.7412, 0.3491]], "relaxed_in": "r²SCAN", "before_relaxation": {"source": "a calculated one from the Materials Project", "space_group": "Pca2_1", "cell": {"a": 8.757, "b": 6.282, "c": 8.854}, "sites": [["Rb", "4a", 0.2117, 0.0283, 0], ["I", "4a", 0.008, 0.4452, 0.279], ["O", "4a", 0.0291, 0.6347, 0.9711], ["O", "4a", 0.203, 0.3568, 0.254], ["F", "4a", 0.0698, 0.8464, 0.7021], ["F", "4a", 0.0723, 0.7431, 0.3455]]}}, "notes_on_the_results": {"notes": ["No moments survive from a start with parallel spins.", "The band gap is indirect, from a point near k = (0.25, 0.5, 0) to the zone-boundary point k = (0, 0.5, 0). At their nearest, the two edges' k-points lie 0.18 Å⁻¹ apart. The least direct gap lies at the zone-boundary point k = (0, 0.5, 0). Here k is in the reciprocal axes of the conventional cell."]}, "run_times": {"relaxation_and_ground_state": ["Our DFT code, r²SCAN single point, 2 runs (24 atoms): 16 s (16 k-points) and 40 s (24 k-points, spin-polarised) on 4 vCPUs (AMD EPYC).", "Our DFT code, r²SCAN single point (24 atoms, 90 k-points): 17 s on 16 vCPUs (AMD EPYC).", "Our DFT code, r²SCAN relaxation (24 atoms, 24 k-points, 5 steps): 29 s on 16 vCPUs (AMD EPYC).", "Our DFT code, r²SCAN single point with band energies, 2 runs (24 atoms, 24 k-points): 11 s (bands at 22 k-points) and 28 s (bands at 58 k-points) on 16 vCPUs (AMD EPYC).", "Our DFT code, r²SCAN+SOC single point with band energies, 2 runs (24 atoms, 16 k-points): 41 s (bands at 15 k-points) and 67 s (with a search for the band edges over many further k-points) on 16 vCPUs (AMD EPYC).", "Together these used 55 vCPU-minutes."]}}